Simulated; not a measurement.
{"formula": "TlCeCdTe3", "space_group": "Cmcm", "property": "electric field gradients and quadrupole couplings", "method": {"name": "r²SCAN+rVV10", "program": "dft", "known_error": "In our tests on 74 crystals, none a known magnet or with a U, 83 quadrupole couplings lay typically 10% from the measured ones, but small ones can be far off, and in four salts with nearly degenerate d orbitals Fe's Mössbauer splittings were mostly 1.6 to 3 times too large."}, "notes": ["The gradients are for atoms at rest. Vzz is the tensor's principal value of largest size. A site's number counts its element's sites in the structure's order.", "Spin–orbit coupling is left out, which can move the gradients at and beside Tl, Ce and Te. In our tests it moved some heavy elements' by next to nothing, and Bi's in Bi₂Se₃ by over half.", "We haven't compared a gradient at Tl with measurement, so the known error doesn't cover it.", "The gradients are those of the magnetic state, whose order, uneven filling of the orbitals or slight distortion can give a site a gradient or an asymmetry that the structure's symmetry forbids. Where it makes a site's atoms differ, the largest is given.", "The remaining notes are on the crystal's structure and ground state.", "r²SCAN leaves the 4f electron of trivalent Ce at the Fermi level, which can make an insulator a metal. A partly filled 4f shell has several states in r²SCAN, and a calculation can end in one that is up to 0.1 eV per atom above the lowest.", "r²SCAN+rVV10 can choose the wrong magnetic order, or give one to a crystal that really has none."], "caution": "The crystal's structure or ground state is in some doubt; see the notes after the results.", "values": {"sites": {"Tl": {"Vzz_1e21_V_per_m2": -4.85, "asymmetry": 0.18}, "Ce": {"Vzz_1e21_V_per_m2": null}, "Cd": {"Vzz_1e21_V_per_m2": -4.72, "asymmetry": 0.33, "Vzz_axis": "along c"}, "Te1": {"Vzz_1e21_V_per_m2": -21.5, "asymmetry": 0.55}, "Te2": {"Vzz_1e21_V_per_m2": 24.2, "asymmetry": 0.05}}}, "structure": {"cell": {"a": 4.562, "b": 15.11, "c": 11.952}, "sites": [["Tl", "4c", 0, 0.2414, 0.25], ["Ce", "4a", 0, 0, 0], ["Cd", "4c", 0, 0.5337, 0.25], ["Te", "4c", 0, 0.9177, 0.25], ["Te", "8f", 0, 0.3588, 0.5588]], "relaxed_in": "r²SCAN+rVV10", "starting_structure": "a calculated one from the Open Quantum Materials Database"}, "ground_state": {"method": "r²SCAN+rVV10", "program": "dft", "energy_above_hull_meV_per_atom": 16, "magnetic_order": "antiferromagnetic"}, "notes_on_the_results": {"notes": ["In 10²¹ V/m², Vzz comes out as +4.7 (asymmetry 0.08) at Ce. That isn't given as a value, since the f shell may be partly filled, and this calculation can't be relied on for which of its orbitals are filled.", "The remaining notes are on the crystal's structure and ground state.", "Beside the open 4f shell of trivalent Ce, the gap in r²SCAN+rVV10 usually opens at the 4f levels, and one of this size was typically a third of HSE06's in our tests."]}, "run_times": {"this_property": ["r²SCAN+rVV10 single point with electric field gradients (24 atoms, 48 k-points, spin-polarised): 6.7 min on 16 vCPUs (Intel Xeon)."]}}